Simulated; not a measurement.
{"formula": "PbBi2Nb2O9", "space_group": "I4/mmm", "property": "dielectric response", "method": {"name": "r²SCAN perturbation theory, at 0 K", "program": "dft", "known_error": "In our tests of r²SCAN on salts of Pb or Bi, without spin–orbit coupling, no electronic permittivity under 10 was compared with a measurement."}, "notes": ["The indices and the reflectance, at normal incidence, hold well below the gap and above the vibrations, and the polarisability is by Clausius and Mossotti's relation. A single permittivity is a mean over directions, and the single index and the reflectance follow from the mean electronic permittivity. The principal indices are listed lowest first, and the birefringence is their spread.", "Tensors have x along a and y in the plane of a and b, and a Born tensor is that of the atom at its site's listed position, with a row for each direction of the field. An element's sites are numbered in the structure's order.", "The listed frequencies are harmonic, at Γ and transverse, with each degenerate set given once, and a negative one is imaginary. Stability away from Γ wasn't calculated.", "The remaining notes are on the crystal's structure and ground state.", "A real form can lie above another if it is made at high pressure or temperature. DFT can also misrank two forms, as r²SCAN puts rutile above anatase, and hcp Co above bcc.", "The gap in r²SCAN is typically 20 to 30% too narrow, by our tests."], "caution": "Some of these results are doubtful; see the notes after them.", "structure": {"cell": {"a": 3.917, "c": 24.678}, "sites": [["Pb", "2a", 0, 0, 0], ["Bi", "4e", 0, 0, 0.2007], ["Nb", "4e", 0, 0, 0.4119], ["O", "2b", 0, 0, 0.5], ["O", "4d", 0, 0.5, 0.25], ["O", "4e", 0, 0, 0.3363], ["O", "8g", 0, 0.5, 0.0803]], "relaxed_in": "r²SCAN", "starting_structure": "a calculated one from the Materials Project"}, "values": {"static_permittivity": null, "electronic_permittivity": 6.45, "ionic_permittivity": null, "refractive_index": 2.54, "principal_refractive_indices": [2.446, 2.584, 2.584], "birefringence": 0.138, "reflectance_below_the_gap": 0.189, "electronic_polarisability_Å3_per_formula_unit": 29.1, "static_permittivity_tensor": null, "electronic_permittivity_tensor": [[6.68, 0, 0], [0, 6.68, 0], [0, 0, 5.98]], "born_charges_e": [{"site": "Pb", "mean": 3.73, "tensor": [[3.98, 0, 0], [0, 3.98, 0], [0, 0, 3.22]]}, {"site": "Bi", "mean": 4.81, "tensor": [[5.17, 0, 0], [0, 5.17, 0], [0, 0, 4.08]]}, {"site": "Nb", "mean": 8.14, "tensor": [[8.46, 0, 0], [0, 8.46, 0], [0, 0, 7.51]]}, {"site": "O1", "mean": -3.5, "tensor": [[-2.92, 0, 0], [0, -2.92, 0], [0, 0, -4.66]]}, {"site": "O2", "mean": -2.94, "tensor": [[-3.19, 0, 0], [0, -3.19, 0], [0, 0, -2.45]]}, {"site": "O3", "mean": -3.1, "tensor": [[-2.29, 0, 0], [0, -2.29, 0], [0, 0, -4.72]]}, {"site": "O4", "mean": -3.51, "tensor": [[-6.69, 0, 0], [0, -1.99, 0], [0, 0, -1.85]]}], "infrared_active_frequencies_cm-1": [-122, -43, 49, 88, 115, 139, 248, 269, 323, 443, 556, 566, 725], "permittivity_that_each_adds": null, "other_optical_frequencies_cm-1": [-12, 73, 112, 139, 168, 195, 231, 250, 417, 421, 456, 557, 787], "highest_polar_longitudinal_frequency_cm-1": 786}, "ground_state": {"method": "r²SCAN", "program": "dft", "energy_above_hull_meV_per_atom": 29, "magnetic_order": "none"}, "notes_on_the_results": {"notes": ["The static permittivity is too unsure to count as a result. A vibration at Γ is imaginary, at 122i cm⁻¹, so in r²SCAN the crystal would distort, unless zero-point motion or heat holds it. The ions' response holds only at a minimum. Moving the atoms along the vibration at 122i cm⁻¹ would lower the space group to Imm2 or Fmm2, or further, depending on how its components are combined. From the electrons and the real vibrations alone, the static permittivity would be 47.6 in the plane of a and b and 79.0 along c, with a mean of 58.1. That leaves out a polar vibration that came out imaginary or at zero, so a real crystal's value may be far higher for a field along that vibration's dipole.", "The lowest optical vibration's kinetic energy is 84% O and 11% Pb, and the highest one's 86% O and 14% Nb.", "By site, the lowest vibration's kinetic energy is 43% O4, 21% O3, 18% O1 and 11% Pb.", "The structure's symmetry forbids piezoelectricity.", "The remaining notes are on the crystal's structure and ground state.", "Another structure of this formula, one from the Materials Project in space group Cmc2_1, lies 29 meV per atom below the crystal."]}, "run_times": {"this_property": ["r²SCAN DFPT Γ-point phonons, permittivity and Born charges with their ground state (14 atoms, 100 k-points, further k-points of its own for the field's response): 47 s on 16 vCPUs (Intel Xeon)."]}}